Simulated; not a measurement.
{"formula": "V12Al3Ge", "space_group": "Pmmm", "property": "relaxed structure and formation energy", "method": {"name": "r²SCAN", "program": "dft", "known_error": "On magnetic metals in our tests, it missed measured formation enthalpies by 0.08 eV per atom and volumes by 2% on average. Its competing phases and elements may have used any of our builds. Put on one zero, their energies agreed within 0.13 meV per atom in nine of ten, but about one magnetic run in fifty ended in another state."}, "notes": ["A learned potential took the relaxation's first steps, and DFT finished it. No distortion of lower symmetry was looked for, except any that an order of spins or orbitals brings, so the crystal may be unstable against one.", "The hull is built from a list of measured and predicted phases of these elements, in the same method. Most of those were relaxed by a learned potential and then loosely by DFT, which in a few left the potential's cell as it was.", "In our tests the cohesive energies of 22 transition metals missed by 0.4 eV per atom on average, and a compound carries its elements' errors in proportion.", "The states at the Fermi level are averaged over about 0.1 eV.", "A label such as V1 counts that element's sites, in the structure's order.", "The formation energy is relative to bcc V, fcc Al and diamond Ge.", "Our list of phases has no other structure of this formula, so none was compared.", "r²SCAN can give a metal moments that are too large, or that the real one lacks, and can choose the wrong order."], "caution": "Some of these results are doubtful; see the notes after them.", "values": {"formation_energy_eV_per_atom": -0.226, "energy_above_hull_meV_per_atom": 78, "cohesive_energy_eV_per_atom": 4.65, "band_gap_eV": 0.0, "states_at_fermi_level_per_eV_per_atom": 1.06, "unenhanced_sommerfeld_coefficient_mJ_per_K2_per_mol_of_atoms": 2.5, "density_g_per_cm3": 5.75, "volume_Å3_per_atom": 13.82, "magnetic_order": "antiferromagnetic", "kind_of_order_is_decided_in_this_method": true, "net_moment_μB_per_formula_unit": 0.0, "dimensions_of_bonding": 3, "is_polar": false, "nearest_neighbours_Å": {"V–V": 2.37, "V–Ge": 2.65, "V–Al": 2.67}, "neighbours": {"V1 and V3": "10 V (2 at 2.38 to 2.45 and 8 at 2.94 to 2.98 Å) and 4 Al at 2.68 to 2.71 Å", "V2 and V4": "10 V (2 at 2.38 to 2.42 and 8 at 2.92 to 2.94 Å), 2 Al at 2.67 Å and 2 Ge at 2.67 to 2.68 Å", "V5": "10 V (2 at 2.37 to 2.41 and 8 at 2.92 to 2.98 Å), 1 Ge at 2.65 Å and 3 Al (2 at 2.68 and 1 at 2.72 Å)", "Al1 and Al2": "12 V at 2.67 to 2.72 Å [icosahedron]", "Ge": "12 V (4 at 2.65, 4 at 2.67 and 4 at 2.68 Å) [icosahedron]"}, "lowest_mixture_of_other_formulas": [{"formula": "V3Al", "space_group": "Fm-3m", "share_of_atoms": 0.75, "formation_energy_eV_per_atom": -0.278, "structure_is_from": "our own calculations"}, {"formula": "V3Ge", "space_group": "Pm-3n", "share_of_atoms": 0.25, "formation_energy_eV_per_atom": -0.384, "structure_is_from": "the Materials Project"}], "energy_above_that_mixture_meV_per_atom": 78}, "structure": {"cell": {"a": 4.787, "b": 4.79, "c": 9.639}, "sites": [["V", "2m", 0, 0.2495, 0], ["V", "2n", 0, 0.251, 0.5], ["V", "2s", 0.5, 0, 0.1272], ["V", "2s", 0.5, 0, 0.3745], ["V", "4x", 0.2521, 0.5, 0.2538], ["Al", "1f", 0.5, 0.5, 0], ["Al", "2q", 0, 0, 0.2523], ["Ge", "1h", 0.5, 0.5, 0.5]], "relaxed_in": "r²SCAN", "before_relaxation": {"source": "a calculated one from the Alexandria database", "space_group": "Pmmm", "cell": {"a": 4.748, "b": 4.748, "c": 9.76}, "sites": [["V", "2m", 0, 0.2377, 0], ["V", "2n", 0, 0.2415, 0.5], ["V", "2s", 0.5, 0, 0.1251], ["V", "2s", 0.5, 0, 0.3754], ["V", "4x", 0.2612, 0.5, 0.252], ["Al", "1f", 0.5, 0.5, 0], ["Al", "2q", 0, 0, 0.2508], ["Ge", "1h", 0.5, 0.5, 0.5]]}}, "notes_on_the_results": {"notes": ["The relaxed crystal is itself among the listed phases, one from Alexandria.", "In its magnetic order, a distortion strains the crystal by up to 0.5% and shifts atoms by up to 0.08 Å, which is averaged out in the structure that is given."]}, "run_times": {"relaxation_and_ground_state": ["The learned potential PET-OMat, first guess at the structure, which DFT may not use (16 atoms): 12 s on 4 vCPUs (AMD EPYC).", "r²SCAN single point, 14 runs (16 atoms): from 9 s (196 k-points, light settings) to 3.1 min (196 k-points, spin-polarised, light settings) on 4 vCPUs, summing to 14 min.", "r²SCAN single point, 5 runs (16 atoms): from 16 s (196 k-points, spin-polarised, light settings) to 1.7 min (432 k-points, spin-polarised) on 16 vCPUs, summing to 3.8 min.", "r²SCAN relaxation (16 atoms, 180 k-points, 7 steps): 12 s on 16 vCPUs (AMD EPYC).", "r²SCAN relaxation (16 atoms, 180 k-points, spin-polarised, 9 steps): 8 s on one H100 GPU.", "r²SCAN relaxation, 3 runs (16 atoms, 180 k-points, spin-polarised): from 80 s (5 steps) to 13 min (12 steps) on 4 vCPUs (Intel Xeon), summing to 16 min.", "r²SCAN single point, 10 runs (16 atoms, 196 k-points, spin-polarised, light settings): 1.7 to 9.9 min each on 4 vCPUs, summing to 49 min.", "r²SCAN single point (32 atoms, 98 k-points, spin-polarised, light settings): 5.2 min on 16 vCPUs (AMD EPYC).", "r²SCAN single point with band energies (16 atoms, 432 k-points, bands at 289 k-points, spin-polarised): 1.7 min on 16 vCPUs (AMD EPYC).", "Together these used 8.2 vCPU-hours and 8 s of an H100."]}}